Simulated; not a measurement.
{"formula": "Ti2TaMo", "space_group": "Immm", "property": "orbital make-up of the electronic states", "method": {"name": "r²SCAN, with Löwdin's projections of the states", "program": "our DFT code", "known_error": "In our tests on 61 crystals, our DFT code and VASP agreed within 0.05 eV on a centre and 1 point on a share nine times in ten, but another choice of orbitals often changes a share by 10 to 60% of itself, and typically moves a centre by 0.1 eV, or by 0.3 for an early metal's d and 0.7 for a metal's p."}, "notes": ["Our DFT code projects the states on free atoms' orbitals, made orthogonal by Löwdin's method, and our own script averages over energy, so counts and shares are approximate.", "A shell's centre is the mean energy of the middle 80% of its filled states, over all its element's atoms, and its marks are the means around their 10% and 90% points. Its count includes its share of the bonds, so a formally empty shell has one too.", "Energies are from the Fermi level, and states are counted down to −17 eV. A shell may have gaps between its marks, so its centre is a mean and needn't be a level. Weight in a distant band can pull a mark far out, and the centre too.", "Densities of states are of both spins, and are converged to about 5%, except beside narrow peaks and in dips. Those at the Fermi level are averaged over about 0.1 eV, so beside a steep edge they take in its tail.", "The rest of the states lies in shells that aren't named, such as most elements' outer s, or in no orbital, as between the atoms. Most metals' empty p shells aren't projected on, so their neighbours' counts and shares take in part of that weight.", "These states are calculated without spin–orbit coupling, which would split Ta 5d."], "structure": {"cell": {"a": 3.202, "b": 4.581, "c": 9.137}, "sites": [["Ti", "4i", 0, 0, 0.271], ["Ta", "2b", 0, 0.5, 0.5], ["Mo", "2d", 0.5, 0, 0.5]], "relaxed_in": "r²SCAN", "starting_structure": "a calculated one from the Alexandria database"}, "values": {"filled_shells": {"Ti 3d": {"electrons_per_atom": 2.9, "centre_eV": -1.35, "lower_mark_eV": -3.1, "upper_mark_eV": -0.3}, "Ta 5d": {"electrons_per_atom": 4.0, "centre_eV": -1.82, "lower_mark_eV": -3.4, "upper_mark_eV": -0.4}, "Mo 4d": {"electrons_per_atom": 5.5, "centre_eV": -1.86, "lower_mark_eV": -3.5, "upper_mark_eV": -0.6}}, "states_at_the_fermi_level_per_eV_per_atom": 1.1, "mean_states_per_eV_per_atom_in_ranges_from_the_fermi_level": {"−1.5 to 0 eV": 1.44, "−0.3 to 0 eV": 1.06, "0 to 0.3 eV": 1.05, "0 to 1.5 eV": 0.79}, "shares_at_the_fermi_level_percent": {"Ti 3d": 55, "Ta 5d": 17, "Mo 4d": 11, "the rest": 17}, "states_at_the_fermi_level_per_eV_per_atom_of_its_element": {"Ti 3d": 1.22, "Ta 5d": 0.77, "Mo 4d": 0.47}}, "ground_state": {"method": "r²SCAN", "program": "our DFT code", "energy_above_hull_meV_per_atom": 18, "magnetic_order": "none"}, "notes_on_the_results": {"notes": ["Within 1.5 eV of the Fermi level the density of states, per eV and atom and averaged over about 0.1 eV, is highest (1.73) at −1.00 eV. It stays above half of that from −1.73 to +0.78 eV, which reaches beyond those 1.5 eV. Within 1.5 eV of the Fermi level it is lowest (0.47) at +1.25 eV."]}, "run_times": {"this_property": ["Our DFT code, r²SCAN single point with density of states (4 atoms, 12×12×12 k-mesh, 22×22×22 k-mesh for the density of states): 17 s on 16 vCPUs (AMD EPYC)."]}}